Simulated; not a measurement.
{"formula": "Mn2VO3(PO4)", "space_group": "Cm", "property": "surface energy and band edges", "of": {"face": "(1 1 0)", "terminations": ["O, with O at 0.16 Å and Mn at 0.53 Å beneath it as cut", "O, with O at 0.12 Å and Mn at 0.47 Å beneath it as cut"]}, "method": {"name": "r²SCAN+U (U = 1.7 eV on Mn and 1 eV on V) on a slab", "program": "dft"}, "notes": ["The cut breaks 15.5 Mn–O (2.11 to 2.29 Å) bonds per nm², for the two new faces together.", "The slab's two sides differ, so its energy and stress are their means, and any pair of numbers is in the order of the terminations.", "With a U, the d or f electrons at a face may have several states, and no other was sought.", "The slab is bare and stoichiometric. A learned potential (PET-OMat) chose its cut.", "The remaining notes are on the crystal's structure and ground state.", "In our tests on oxides of divalent Mn or Ni, the gap in r²SCAN with a U was mostly too narrow, by up to 1.8 eV.", "r²SCAN+U can choose the wrong magnetic order, or give one to a crystal that really has none."], "caution": "Some of these results are doubtful; see the notes after them.", "values": {"mean_surface_energy_J_per_m2": null, "ionisation_energy_eV": null, "electron_affinity_eV": null}, "structure": {"cell": {"a": 6.581, "b": 8.641, "c": 4.781, "beta": 102.82}, "sites": [["Mn", "4b", 0, 0.1919, 0], ["V", "2a", 0.2712, 0, 0.5934], ["P", "2a", 0.7306, 0, 0.4071], ["O", "2a", 0.1245, 0, 0.2522], ["O", "2a", 0.5298, 0, 0.5276], ["O", "2a", 0.9106, 0, 0.6767], ["O", "4b", 0.2325, 0.3537, 0.2259], ["O", "4b", 0.2649, 0.1647, 0.7868]], "relaxed_in": "r²SCAN+U (U = 1.7 eV on Mn and 1 eV on V)", "starting_structure": "a calculated one from the Materials Project", "slab": {"atoms": 33, "thickness_A": 15.5, "surface_cell": {"a": 4.78, "b": 5.43, "gamma": 82.3}}}, "ground_state": {"method": "r²SCAN+U", "program": "dft", "energy_above_hull_meV_per_atom": 0, "magnetic_order": "ferromagnetic"}, "notes_on_the_results": {"notes": ["As cut, the slab seems to have an electric field inside, from a polar cut or from charge that passes between its sides, and it wasn't relaxed. Another termination of this face needn't have one. Such a field tilts a slab's levels, and makes its energy depend on its thickness. So its figures are unreliable, and none is given as a value."], "on_the_method": {"known_error": "None applies, since it gives no value."}}, "run_times": {"this_property": ["The learned potential PET-OMat, first guess at the structure, which DFT may not use (11 atoms): 10 s on 4 vCPUs (AMD EPYC).", "The learned potential PET-OMat, screening and relaxations of candidate slabs, 5 runs (at most 96 atoms): from 81 s (1 face) to 7.6 min (13 faces) on 16 vCPUs, summing to 16 min.", "r²SCAN+U single point, 15 runs (spin-polarised): from 20 s (22 atoms, 72 k-points) to 9.6 min (110 atoms, 63 k-points, cell with vacuum) on 16 vCPUs (AMD EPYC), summing to 39 min.", "r²SCAN+U single point, 5 runs (spin-polarised): from 23 s (11 atoms, 96 k-points) to 40 s (33 atoms, 6 k-points, cell with vacuum) on 4 vCPUs (AMD EPYC), summing to 2.3 min.", "r²SCAN+U relaxation in a fixed cell, 4 runs (spin-polarised, cell with vacuum): from 29 s (33 atoms, 12 k-points, 5 steps) to 2.8 min (110 atoms, 6 k-points, 8 steps) on 16 vCPUs (AMD EPYC), summing to 6.3 min.", "r²SCAN+U single point with band energies, 2 runs (20 k-points, spin-polarised, cell with vacuum): 2.1 min (55 atoms, bands at 29 k-points) and 7.2 min (110 atoms, bands at 16 k-points) on 16 vCPUs (AMD EPYC).", "r²SCAN+U single point with band energies (11 atoms, 75 k-points, bands at 1 k-point, spin-polarised): 14 s on 4 vCPUs (AMD EPYC).", "HSE06 single point with band energies (11 atoms, 75 k-points, bands at 4 k-points, spin-polarised): 37 s on 16 vCPUs (AMD EPYC).", "HSE06 single point, 2 runs (6 k-points, spin-polarised, cell with vacuum): 84 s (33 atoms) and 5.7 min (66 atoms) on 16 vCPUs (AMD EPYC).", "Together these used 21 vCPU-hours.", "These runs were for 5 cuts of its faces together."]}}